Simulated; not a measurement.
{"formula": "CaNi2O4", "space_group": "P2/c", "property": "lattice thermal conductivity", "of": {"temperature_K": 600}, "method": {"name": "the phonons' Boltzmann equation with three-phonon, four-phonon and isotope scattering but none by spins, and wave-like tunnelling between branches, on forces from r²SCAN+U", "program": "The DFT code, phono3py 4.13 and FourPhonon 1.3, with our own scripts for the force constants", "known_error": "In our test of r²SCAN near 300 K on 7 crystals with such strongly damped phonons, it was typically a factor of 1.4 from the measured value, and mostly too low. None of those was a metal or a magnet, or held hydrogen."}, "notes": ["The crystal is taken as perfectly ordered, and any mixing of its elements on one kind of site, as in a solid solution, would usually lower the conductivity, and greatly if their masses differ widely.", "The conductivity is a mean over directions, for the perfect lattice as it is at 0 K, whether or not that survives to this temperature.", "The force constants were fitted to the forces in 70 randomly displaced supercells, with Born charges found by perturbation theory with PBEsol+U, on the crystal as relaxed in that, with a U of 6.2 eV on Ni.", "The forces are those of the ferrimagnetic state that was calculated, at 0 K. Heat that the spins carry is left out, and so is their scattering of phonons. That scattering would lower the lattice's part, above all where the spins are disordered. In our test at 300 K, MnF₂, MnO and MnTe, and NiO and Fe₂O₃ with a U, came out at 0.7 to 1.4 times their measured conductivities, but Cr₂O₃ at 3.4 times.", "The strongest bonds set the cubic forces' share, which says little of a loosely held atom.", "The carriers' medians are weighted by the heat that each mode carries, and that of the free path needn't be the product of the other two. These medians follow whichever modes still carry the heat, so more scattering can raise them.", "Branches are counted from the lowest at each wavevector.", "The phonons' mesh has 189 wavevectors, and a listed mode's share of the heat is that of all its equivalent wavevectors together. The modes nearest Γ also stand for the longer waves that the mesh misses, so their shares, and those of the lowest frequencies, depend on the mesh.", "Tunnelling between branches is in the conductivity, and is left out of the shares of the heat and of the medians.", "An element's sites are numbered in the order in which the structure lists them.", "The heat capacity and the diffusivity too are the vibrations' alone.", "Wavevectors q are in the reciprocal axes of the conventional cell.", "The remaining notes are on the crystal's structure and ground state.", "In our tests on oxides, the gap in r²SCAN with a U missed measured ones by 0.5 eV on average, and was about as often too wide as too narrow.", "r²SCAN+U can choose the wrong magnetic order, or give one to a crystal that really has none."], "caution": "Some of these results are doubtful; see the notes after them.", "structure": {"cell": {"a": 5.842, "b": 4.942, "c": 11.935, "beta": 114.83}, "sites": [["Ca", "2e", 0, 0.1369, 0.25], ["Ca", "2f", 0.5, 0.5272, 0.25], ["Ni", "2a", 0, 0, 0], ["Ni", "2d", 0.5, 0, 0], ["Ni", "4g", 0.2418, 0.4961, 0.9916], ["O", "4g", 0.116, 0.3224, 0.0986], ["O", "4g", 0.1959, 0.1733, 0.9038], ["O", "4g", 0.3029, 0.1838, 0.586], ["O", "4g", 0.3862, 0.328, 0.3969]], "relaxed_in": "r²SCAN+U (U = 2.4 eV on Ni)", "starting_structure": "a calculated one from the Materials Project"}, "values": {"conductivity_W_per_m_K": 3.8, "conductivity_by_axis_W_per_m_K": {"a": 3.3, "b": 5.0, "c": 3.0}, "isotopically_pure_conductivity_W_per_m_K": 3.8, "conductivity_in_100_nm_grains_W_per_m_K": 3.2, "conductivity_by_axis_within_one_100_nm_grain_W_per_m_K": {"a": 2.9, "b": 4.3, "c": 2.5}, "frequency_below_which_heat_is_carried_in_100_nm_grains_cm-1": {"50%": 84, "90%": 264}, "percent_of_heat_by_the_lowest_three_branches_in_100_nm_grains": 46, "lattice_thermal_diffusivity_mm2_per_s": 1.1, "isochoric_heat_capacity_MJ_per_m3_K": 3.44, "heat_carriers": {"median_free_path_nm": 16, "median_speed_km_per_s": 4.1, "median_lifetime_ps": 3.6, "percent_of_heat_capacity_that_carries_half_the_heat": 0.6}, "frequency_below_which_heat_is_carried_cm-1": {"50%": 83, "90%": 243}, "percent_of_heat_by_frequency_cm-1": {"0 to 50": 18, "50 to 100": 45, "100 to 150": 17, "150 to 200": 6, "200 to 250": 5, "250 to 300": 4, "300 to 350": 2, "over 350": 4}, "percent_of_heat_by_branch": {"1": 13, "2": 22, "3": 16, "4": 13, "5": 12, "6": 2, "7 to 84": 22}, "modes_that_carry_the_most_heat": [{"branch": 3, "at": "q = (0, 1/9, 0)", "equivalent_wavevectors": 2, "frequency_cm-1": 57, "speed_km_per_s": 7.4, "lifetime_ps": 11, "percent_of_heat": 4.2}, {"branch": 2, "at": "q = (0, 1/9, 1/3)", "equivalent_wavevectors": 4, "frequency_cm-1": 56, "speed_km_per_s": 4.7, "lifetime_ps": 11, "percent_of_heat": 3.9}, {"branch": 5, "at": "q = (0, 0, 1/3)", "equivalent_wavevectors": 2, "frequency_cm-1": 74, "speed_km_per_s": 6.9, "lifetime_ps": 7.6, "percent_of_heat": 3.8}, {"branch": 4, "at": "q = (1/7, 1/9, 0)", "equivalent_wavevectors": 4, "frequency_cm-1": 84, "speed_km_per_s": 7.1, "lifetime_ps": 5.0, "percent_of_heat": 3.7}, {"branch": 1, "at": "q = (1/7, 0, 0)", "equivalent_wavevectors": 2, "frequency_cm-1": 33, "speed_km_per_s": 4.6, "lifetime_ps": 14, "percent_of_heat": 2.7}, {"branch": 4, "at": "q = (1/7, 1/9, −1/3)", "equivalent_wavevectors": 4, "frequency_cm-1": 84, "speed_km_per_s": 6.5, "lifetime_ps": 3.7, "percent_of_heat": 2.5}, {"branch": 2, "at": "q = (0, 1/9, 0)", "equivalent_wavevectors": 2, "frequency_cm-1": 32, "speed_km_per_s": 4.3, "lifetime_ps": 19, "percent_of_heat": 2.5}, {"branch": 5, "at": "q = (0, 1/9, 1/3)", "equivalent_wavevectors": 4, "frequency_cm-1": 84, "speed_km_per_s": 6.2, "lifetime_ps": 3.7, "percent_of_heat": 2.3}], "heat_capacity_weighted_anharmonic_linewidth_percent_of_frequency": 4.4, "cubic_forces_at_classical_thermal_displacements_percent_of_harmonic": 21, "four_phonon_percent_of_heat_carrying_phonons_scattering": 8, "tunnelling_percent_of_conductivity": 23}, "ground_state": {"method": "r²SCAN+U", "program": "dft", "energy_above_hull_meV_per_atom": 7, "magnetic_order": "ferrimagnetic", "kind_of_order_is_decided_in_this_method": false}, "notes_on_the_results": {"notes": ["The conductivity would be 7% higher without four-phonon scattering, and unchanged in the relaxation-time approximation.", "Our own correction for the longest sound waves, which phono3py's mesh samples poorly, gives 13% of the conductivity.", "The grains' walls are taken to scatter every phonon. The conductivity in grains includes 0.88 W/(m K) of tunnelling, which was calculated again with the walls' scattering added to the modes' widths. The values by axis within one grain include tunnelling.", "Tunnelling isn't calculated again for the mean values without four-phonon scattering and with one isotope of each element, but is held at 0.88 W/(m K).", "By the fitted force constants, the lowest optical mode at Γ is 58 cm⁻¹, moving the atoms mostly along a, with 67% of its kinetic energy on Ni (32% on Ni3 and 17% on Ni2) and 32% on O; and the lowest mode of the waves that double the cell, at q = (0, 0, 1/2), is 38 cm⁻¹, moving the atoms mostly along a, with 57% of its kinetic energy on Ni (28% on Ni3 and 14% on Ni2), 30% on O and 13% on Ca. Under 40 cm⁻¹ the fit can be off by tens of cm⁻¹, and can hide a weak instability. A mode can be low because its atoms are heavy, so these shares needn't show which atom is held most loosely.", "At 600 K its phonons are strongly damped. Heat then also shifts their frequencies, which is left out, and can change the value by a third or more.", "A separate calculation of its harmonic spectrum, by frozen waves, found no imaginary mode at its own wavevectors.", "The remaining notes are on the crystal's structure and ground state.", "The magnetic order is undecided, since the lowest states are too close to rank with confidence."]}, "run_times": {"this_property": ["Drawing of randomly displaced supercells: 2 s on 4 vCPUs (AMD EPYC).", "r²SCAN+U single point, 74 runs (spin-polarised): from 46 s (84 atoms, 8 k-points) to 3.9 min (140 atoms, 12 k-points) on 16 vCPUs (AMD EPYC), summing to 2.5 h.", "PBEsol+U single point, 2 runs (28 atoms, 36 k-points, spin-polarised): 25 to 26 s each on 4 vCPUs (AMD EPYC).", "PBEsol+U single point (28 atoms, 128 k-points, spin-polarised): 25 s on 16 vCPUs (AMD EPYC).", "PBEsol+U search for the lowest filling of the orbitals (28 atoms, 8 k-points, spin-polarised, light settings): 30 s on 4 vCPUs (AMD EPYC).", "PBEsol+U relaxation (28 atoms, 60 k-points, spin-polarised, 8 steps): 30 s on 16 vCPUs (AMD EPYC).", "PBEsol+U single point with band energies, 3 runs (28 atoms, 128 k-points, spin-polarised): from 27 s (bands at 20 k-points) to 57 s (bands at 152 k-points) on 16 vCPUs (AMD EPYC), summing to 2.2 min.", "PBEsol+U DFPT permittivity and Born charges with their ground state (28 atoms, 128 k-points, further k-points of its own for the field's response, spin-polarised): 5.2 min on 16 vCPUs (AMD EPYC).", "phono3py and FourPhonon, phonon Boltzmann transport with three-phonon scattering and randomly sampled four-phonon processes, after a fit of force constants to given forces (28 atoms, 189 three-phonon q-points): 8.7 min on 16 vCPUs (AMD EPYC).", "Together these used 44 vCPU-hours."]}}